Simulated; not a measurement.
{"material": "amorphous SiO₂/largely crystalline HfO₂ with an oxide layer of 75% W and 25% Ge", "family": "dipole layers between amorphous silica and largely crystalline hafnia", "design": {"dopant": "W", "codopant": "Ge", "share": 25}, "added_cations_1e14_per_cm2": {"Ge": 1.81, "W": 5.44}, "method": "Learned potentials made this structure. NEP89 quenched the two films, and PET-MAD relaxed them, and then, with every mass set to 25 u, melted the middle of the stack at 5000 K, held it at 3200 K for 4.5 ps, cooled it to 1400 K in 9 ps and then to 100 K, and relaxed it. r²SCAN at 500 eV (PAW, Γ point, dipole correction) then relaxed it for up to 12 steps, towards 0.12 eV/Å. Atoms tagged 0 stayed where the potentials put them, and those tagged 2 moved as one body. The undoped stacks' and crystalline oxides' values were calculated beforehand in the DFT code, with the same PAW files. A threshold shift is the vacuum step of a blank, which is the same stack with a layer of HfO₂, less this stack's.", "check_against_measurements": "This method missed its check: for six elements, differences between mean shifts were 0.32 V off, where 0.25 was allowed and predicting no change gives 0.44. That supports a large change's direction, and not its size. The other quantities are unchecked. No measured shift was compared for Ge. No measured shift was compared for W.", "limits": "There is no silicon channel, gate metal or fixed charge, and the layer was put at the interface by hand. The potentials have no explicit long-range electrostatics. PET-MAD's energies favour large dipoles more than r²SCAN's do, so it probably exaggerates differences between layers. The slab's free faces can set its gap. The melt's height is fixed by an assumed volume for each oxide, which the added thickness mostly repeats.", "note": "This is one small glass. Its step scatters from glass to glass by 0.6 to 1.2 V, depending on the layer, so only the mean of many is a prediction. A state's shares are as the DFT code divides it among the atoms, and another division would give other shares.", "zero_of_the_shifts": "The blank only adds HfO₂ to HfO₂, which should shift nothing, yet its vacuum step lies 0.26 ± 0.05 V from that of the stack with no layer, for an unknown cause. So the zero of these shifts is unsure by about that much, and those from the blank were mostly more negative than the measured ones.", "threshold_shift_of_all_cells_V": {"mean": -0.291, "standard_error": 0.09, "cells": 120, "mean_from_the_stack_with_no_layer": -0.028}, "r2SCAN": {"vacuum_step_hafnia_less_silica_eV": -0.777, "slab_gap_eV": 2.225, "highest_filled_state_shares": {"O": 0.95, "Si": 0.0, "Hf": 0.05, "W": 0.0, "Ge": 0.0}, "lowest_empty_state_shares": {"O": 0.39, "Si": 0.0, "Hf": 0.05, "W": 0.56, "Ge": 0.0}, "threshold_shift_V": -0.314, "largest_force_left_eV_per_angstrom": 1.413, "dopants": {"Ge": {"effective_coordination_number": 3.95, "oxygen_bond_angstrom": 1.74, "share_of_its_oxygens_on_Si": 0.0, "share_of_its_oxygens_on_Hf": 0.75}, "W": {"effective_coordination_number": 4.42, "oxygen_bond_angstrom": 1.826, "share_of_its_oxygens_on_Si": 0.0, "share_of_its_oxygens_on_Hf": 0.64}}, "Si_O_Si_bridges": 47, "oxygens_on_one_Si": 2, "O_O_bonds": 0}, "structure_from_the_learned_potentials": {"cell_angstrom": [10.5, 10.5, 31.0], "elements": "O O O Si O O Si Si O O O O O O Si O O Si Si O O O Si O O Si Si Si Si O O O Si Si O O O O O O O O O Si O Si O O O O O O Si Si Si O Si O Si O Si O O Si O Si Si O O O O O O O Hf Hf O O O Hf O O O Hf O Hf Hf O O O O Hf O Hf O O Hf O Hf O Hf O O Hf O Hf O O O O O O Hf O O O O Hf Hf Hf O O O O O Hf O Hf O O O Hf Hf Hf O O Hf O Hf O O O O O O W O O O Ge O O W O O O O O O O W O O O O W W O O O O O Ge W", "tags": "010101000100110001111001111100000010100001110011001100111000000011110011212111122111122221111111211112222122122221112211222111121211211221221121111111111111111111111111111111", "positions_angstrom": [[1.491, 1.993, 9.027], [2.304, 4.325, 10.475], [9.067, 2.102, 5.522], [4.844, 9.229, 11.815], [9.126, 8.83, 7.679], [2.807, 6.28, 12.255], [10.117, 4.784, 8.403], [3.852, 3.66, 6.69], [1.049, 8.034, 7.746], [4.969, 8.405, 10.431], [8.272, 7.332, 5.679], [5.706, 0.946, 8.248], [7.526, 2.154, 9.92], [0.275, 10.146, 9.168], [5.2, 6.271, 7.305], [8.322, 10.027, 5.484], [3.523, 3.583, 8.251], [0.774, 0.901, 10.004], [2.2, 4.751, 12.022], [0.63, 4.615, 12.395], [8.847, 8.948, 11.915], [2.605, 4.09, 5.778], [10.39, 8.672, 8.682], [1.902, 0.363, 11.044], [9.21, 6.284, 11.918], [8.547, 2.095, 11.19], [7.601, 9.935, 11.653], [9.732, 4.789, 11.56], [1.323, 4.971, 6.153], [8.034, 4.657, 5.875], [4.728, 7.453, 6.299], [4.507, 6.543, 8.752], [7.152, 0.854, 9.0], [3.943, 8.838, 6.595], [2.473, 7.747, 10.194], [4.949, 4.838, 6.601], [10.086, 4.728, 9.983], [9.481, 3.463, 7.699], [6.614, 1.457, 5.803], [8.233, 0.871, 7.781], [0.058, 4.29, 5.413], [7.302, 10.091, 10.033], [5.007, 7.529, 14.257], [3.869, 7.881, 9.379], [1.112, 4.947, 7.781], [1.286, 8.006, 6.133], [10.041, 1.618, 10.754], [3.634, 2.262, 10.541], [4.82, 10.1, 6.168], [6.773, 6.34, 7.566], [8.698, 3.577, 11.833], [10.034, 7.722, 9.919], [9.26, 3.594, 6.082], [5.319, 1.043, 6.658], [2.692, 3.052, 9.504], [3.438, 8.719, 12.505], [3.223, 1.136, 11.625], [9.29, 6.03, 7.764], [9.034, 8.709, 6.055], [0.013, 8.662, 5.405], [8.076, 6.075, 6.682], [2.578, 8.879, 5.745], [1.52, 6.485, 5.656], [8.101, 0.973, 6.158], [6.348, 9.228, 12.43], [2.313, 7.788, 11.803], [9.815, 7.742, 11.517], [0.776, 8.002, 12.205], [3.565, 8.89, 8.174], [4.25, 2.17, 6.262], [4.58, 0.286, 11.596], [7.955, 0.939, 12.184], [6.903, 5.263, 24.888], [9.97, 0.659, 17.258], [4.191, 5.5, 24.988], [3.04, 9.345, 20.748], [6.235, 0.329, 18.443], [8.12, 8.05, 20.404], [7.875, 5.317, 19.062], [4.308, 1.597, 25.028], [8.215, 0.148, 25.03], [3.13, 4.211, 13.259], [7.386, 3.926, 21.716], [8.024, 5.933, 20.972], [0.808, 3.326, 15.029], [6.973, 7.19, 24.202], [1.409, 3.456, 23.419], [5.27, 7.213, 25.421], [10.489, 3.38, 25.008], [2.595, 4.784, 19.744], [9.704, 2.953, 20.521], [1.476, 0.338, 17.495], [7.405, 1.268, 16.133], [0.61, 1.653, 20.71], [8.306, 1.334, 22.734], [0.874, 8.883, 16.596], [9.566, 8.97, 24.823], [2.019, 2.887, 21.429], [3.371, 2.907, 19.817], [4.4, 2.531, 17.953], [7.978, 2.164, 20.905], [8.032, 7.948, 25.595], [8.318, 6.073, 23.057], [9.182, 5.0, 24.582], [5.698, 1.846, 23.595], [2.81, 2.625, 14.771], [2.722, 2.006, 23.946], [4.902, 5.287, 23.174], [4.7, 5.141, 18.268], [2.337, 4.912, 24.425], [2.986, 10.389, 25.187], [8.49, 8.904, 23.113], [6.393, 3.768, 23.44], [10.033, 6.017, 20.668], [3.325, 9.385, 22.778], [5.875, 7.504, 17.341], [10.265, 6.66, 25.068], [4.181, 8.827, 24.658], [5.398, 1.046, 16.77], [4.218, 8.418, 18.085], [4.639, 3.547, 25.503], [5.499, 10.408, 25.148], [8.026, 3.187, 24.486], [4.739, 2.506, 15.444], [3.947, 0.87, 20.416], [4.246, 5.685, 21.086], [0.913, 6.356, 17.974], [9.393, 1.692, 24.365], [1.991, 6.907, 14.69], [0.214, 0.242, 24.975], [2.326, 6.423, 21.909], [3.661, 5.94, 14.41], [6.835, 0.007, 23.522], [1.304, 6.299, 20.001], [3.146, 4.472, 15.876], [2.884, 7.24, 24.884], [1.695, 0.11, 23.454], [7.368, 2.504, 19.047], [1.301, 6.717, 23.676], [5.806, 8.661, 23.255], [0.345, 1.689, 22.865], [0.137, 5.006, 23.079], [0.843, 8.686, 23.791], [9.315, 0.291, 20.164], [6.673, 3.814, 16.842], [1.338, 7.195, 16.433], [10.385, 6.081, 15.672], [3.163, 7.452, 19.823], [6.021, 6.396, 20.97], [5.542, 0.201, 20.006], [5.314, 5.564, 15.594], [1.631, 1.757, 18.964], [6.318, 7.598, 15.57], [2.309, 1.215, 16.041], [9.353, 10.132, 14.816], [8.64, 9.03, 17.777], [9.385, 3.736, 17.242], [2.594, 9.67, 18.696], [4.985, 9.038, 19.975], [8.674, 4.131, 14.485], [9.939, 4.317, 15.593], [0.302, 8.406, 19.656], [4.364, 9.897, 16.732], [6.948, 9.312, 15.693], [3.113, 7.223, 16.883], [9.196, 9.097, 19.517], [8.568, 10.406, 16.293], [1.409, 10.361, 21.371], [7.744, 6.756, 15.192], [6.625, 0.532, 21.28], [4.707, 3.752, 20.964], [2.852, 1.604, 13.099], [7.854, 3.885, 18.161], [4.862, 4.203, 16.838]]}, "structure_after_r2SCAN": {"cell_angstrom": [10.5, 10.5, 31.0], "elements": "O O O Si O O Si Si O O O O O O Si O O Si Si O O O Si O O Si Si Si Si O O O Si Si O O O O O O O O O Si O Si O O O O O O Si Si Si O Si O Si O Si O O Si O Si Si O O O O O O O Hf Hf O O O Hf O O O Hf O Hf Hf O O O O Hf O Hf O O Hf O Hf O Hf O O Hf O Hf O O O O O O Hf O O O O Hf Hf Hf O O O O O Hf O Hf O O O Hf Hf Hf O O Hf O Hf O O O O O O W O O O Ge O O W O O O O O O O W O O O O W W O O O O O Ge W", "tags": "010101000100110001111001111100000010100001110011001100111000000011110011212111122111122221111111211112222122122221112211222111121211211221221121111111111111111111111111111111", "positions_angstrom": [[1.491, 1.993, 9.027], [2.329, 4.214, 10.56], [9.067, 2.102, 5.522], [4.856, 9.196, 11.869], [9.126, 8.83, 7.679], [2.763, 6.085, 12.366], [10.117, 4.784, 8.403], [3.852, 3.66, 6.69], [1.049, 8.034, 7.746], [4.962, 8.56, 10.379], [8.272, 7.332, 5.679], [5.706, 0.946, 8.248], [7.501, 2.157, 9.91], [0.205, 10.183, 9.092], [5.2, 6.271, 7.305], [8.322, 10.027, 5.484], [3.523, 3.583, 8.251], [0.744, 0.889, 9.967], [2.132, 4.58, 12.124], [0.545, 4.464, 12.398], [8.905, 8.956, 11.893], [2.605, 4.09, 5.778], [10.39, 8.672, 8.682], [1.874, 0.221, 10.932], [9.231, 6.286, 11.922], [8.53, 2.088, 11.174], [7.628, 9.916, 11.657], [9.703, 4.779, 11.537], [1.323, 4.971, 6.153], [8.034, 4.657, 5.875], [4.728, 7.453, 6.299], [4.507, 6.543, 8.752], [7.152, 0.854, 9.0], [3.943, 8.838, 6.595], [2.552, 7.626, 10.264], [4.949, 4.838, 6.601], [10.097, 4.748, 9.975], [9.481, 3.463, 7.699], [6.614, 1.457, 5.803], [8.233, 0.871, 7.781], [0.058, 4.29, 5.413], [7.32, 10.097, 10.037], [4.995, 6.753, 14.53], [3.887, 7.889, 9.387], [1.112, 4.947, 7.781], [1.286, 8.006, 6.133], [10.034, 1.628, 10.742], [3.607, 2.127, 10.57], [4.82, 10.1, 6.168], [6.773, 6.34, 7.566], [8.625, 3.598, 11.749], [10.092, 7.725, 9.932], [9.26, 3.594, 6.082], [5.319, 1.043, 6.658], [2.726, 2.998, 9.526], [3.572, 8.45, 12.601], [3.079, 1.047, 11.67], [9.29, 6.03, 7.764], [9.034, 8.709, 6.055], [0.013, 8.662, 5.405], [8.076, 6.075, 6.682], [2.578, 8.879, 5.745], [1.52, 6.485, 5.656], [8.101, 0.973, 6.158], [6.375, 9.197, 12.424], [2.386, 7.609, 11.873], [9.874, 7.737, 11.53], [0.844, 7.939, 12.218], [3.565, 8.89, 8.174], [4.25, 2.17, 6.262], [4.438, 0.24, 11.928], [7.962, 0.931, 12.177], [6.207, 4.527, 24.895], [9.425, -0.102, 17.403], [3.495, 4.764, 24.995], [2.053, 8.208, 20.887], [4.996, -0.77, 18.624], [7.571, 7.154, 20.463], [7.064, 4.223, 19.146], [3.612, 0.861, 25.035], [7.519, -0.588, 25.037], [2.89, 3.97, 13.448], [6.729, 3.097, 21.734], [7.431, 5.015, 20.965], [0.174, 3.109, 15.173], [6.277, 6.454, 24.209], [0.713, 2.72, 23.426], [4.574, 6.477, 25.428], [9.793, 2.644, 25.014], [1.938, 3.963, 19.775], [8.936, 2.095, 20.409], [0.947, -0.287, 17.504], [6.699, 0.099, 16.291], [-0.096, 0.884, 20.744], [7.617, 0.602, 22.725], [0.337, 8.306, 16.506], [8.87, 8.235, 24.83], [1.269, 2.173, 21.472], [2.708, 2.097, 20.015], [3.702, 1.811, 18.147], [7.233, 1.327, 20.907], [7.336, 7.212, 25.602], [7.622, 5.337, 23.064], [8.485, 4.264, 24.589], [5.002, 1.111, 23.602], [2.116, 2.204, 14.858], [2.026, 1.271, 23.953], [4.206, 4.551, 23.18], [4.17, 4.362, 18.532], [1.641, 4.177, 24.432], [2.29, 9.653, 25.194], [7.794, 8.168, 23.12], [5.697, 3.033, 23.447], [9.362, 5.117, 20.421], [2.574, 8.589, 22.811], [5.397, 6.855, 17.57], [9.568, 5.924, 25.075], [3.485, 8.091, 24.664], [4.776, 0.357, 16.944], [3.65, 7.898, 18.176], [3.942, 2.812, 25.509], [4.803, 9.672, 25.155], [7.33, 2.451, 24.493], [3.935, 1.818, 15.661], [3.207, 0.221, 20.683], [3.694, 4.976, 20.892], [0.43, 5.673, 17.8], [8.697, 0.956, 24.372], [1.486, 6.318, 14.587], [-0.482, -0.494, 24.982], [1.582, 5.963, 21.752], [3.323, 5.579, 14.711], [6.139, -0.729, 23.529], [0.661, 5.461, 19.834], [2.585, 3.936, 16.076], [2.188, 6.504, 24.89], [0.999, -0.625, 23.461], [6.715, 1.354, 18.921], [0.605, 5.982, 23.683], [5.11, 7.925, 23.262], [-0.366, 0.961, 22.872], [-0.54, 4.292, 23.039], [0.147, 7.951, 23.798], [8.657, -0.586, 20.301], [5.918, 2.8, 16.915], [0.82, 6.615, 16.303], [9.8, 5.689, 15.513], [2.556, 6.533, 19.551], [5.464, 5.616, 20.952], [4.623, -0.712, 20.331], [4.838, 4.821, 15.935], [0.973, 1.029, 19.022], [6.112, 6.461, 15.994], [1.482, 0.737, 15.966], [8.928, 9.775, 14.801], [8.347, 8.21, 17.973], [8.671, 2.981, 17.138], [1.982, 8.966, 18.722], [4.043, 8.14, 20.35], [8.137, 3.482, 14.285], [9.136, 3.932, 15.605], [-0.093, 7.58, 19.937], [3.739, 9.282, 16.578], [7.149, 7.955, 15.794], [2.672, 6.672, 16.693], [8.73, 8.218, 19.726], [8.184, 9.56, 16.318], [0.696, 9.617, 21.405], [7.391, 5.277, 16.054], [5.939, -0.33, 21.326], [4.085, 3.029, 21.035], [2.399, 1.492, 13.057], [7.203, 2.855, 18.162], [4.159, 3.416, 17.07]]}, "run_times": ["melt and quench of 2 cells with the learned potential PET-MAD, 64 runs (174 atoms): 2,269 to 6,109 s each on 4 vCPUs (AMD EPYC, Intel Xeon).", "r²SCAN relaxation, 127 runs (174 atoms): 127 to 1,361 s each on 16 vCPUs (AMD EPYC, Intel Xeon).", "HSE06 single point, 4 runs (174 atoms): 421 to 807 s each on 16 vCPUs (AMD EPYC, Intel Xeon)."]}